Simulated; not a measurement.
{"formula": "BaTiRuO6", "space_group": "P312", "property": "lattice thermal conductivity", "of": {"temperature_K": 300}, "method": {"name": "harmonic phonons by finite displacements in r²SCAN", "program": "Our DFT code for the forces and phonopy 4.13 for the interpolation, with our own scripts for the force constants and sums", "known_error": "In our tests of r²SCAN, 11 of 136 crystals with a measured structure had an imaginary mode, and in 7 crystals whose lowest mode was at 20i to 73i cm⁻¹, VASP's lay within 9 cm⁻¹ of it."}, "notes": ["Its magnetic state has less symmetry than its space group, as has any distortion that comes with it, which can split modes, and where it makes two kinds of one named point, the softer is listed.", "The remaining notes are on the crystal's structure and ground state.", "r²SCAN can choose the wrong magnetic order, or give one to a crystal that really has none."], "caution": "Some of these results are doubtful; see the notes after them.", "structure": {"cell": {"a": 5.189, "c": 5.679}, "sites": [["Ba", "1a", 0, 0, 0], ["Ti", "1d", "1/3", "2/3", 0.5], ["Ru", "1f", "2/3", "1/3", 0.5], ["O", "6l", 0.4037, 0.0063, 0.6947]], "relaxed_in": "r²SCAN", "starting_structure": "a calculated one from the Alexandria database"}, "values": {"conductivity_W_per_m_K": null}, "ground_state": {"method": "r²SCAN", "program": "our DFT code", "energy_above_hull_meV_per_atom": 62, "magnetic_order": "antiferromagnetic", "kind_of_order_is_decided_in_this_method": false}, "notes_on_the_results": {"notes": ["No conductivity was calculated, since the Boltzmann equation needs every phonon to be real.", "There are imaginary modes at 6 of the 6 wavevectors that were calculated. The lowest calculated mode is 123i cm⁻¹ at M. It has 58% of its kinetic energy on Ti, 22% on O and 20% on Ru. Ti moves furthest. So the crystal would distort at 0 K, unless zero-point motion prevents it. Heat can make such a structure stable, which harmonic phonons can't show.", "The remaining notes are on the crystal's structure and ground state.", "The magnetic order is undecided, since the lowest states are too close to rank with confidence.", "A distortion to a lower symmetry strains the crystal by up to 2.6% and shifts atoms by up to 0.06 Å, which is averaged out in the structure that is given.", "Without a U, the gap in r²SCAN of a compound with moments on an open d shell can be several times too narrow.", "The ground state leaves out spin–orbit coupling, which is strong on Ru, and can change or remove the moments, and with them the order and any gap."]}, "run_times": {"this_property": ["Our DFT code, r²SCAN single point, 128 runs (spin-polarised): from 18 s (18 atoms, 240 k-points) to 95 s (36 atoms, 120 k-points) on 16 vCPUs, summing to 2.1 h.", "Our DFT code, PBEsol+U single point, 12 runs (18 atoms, spin-polarised): from 8 s (24 k-points, light settings) to 37 s (45 k-points) on 4 vCPUs (AMD EPYC), summing to 3.8 min.", "Our DFT code, PBEsol+U single point, 2 runs (18 atoms, spin-polarised): 14 s (144 k-points) and 19 s (192 k-points) on 16 vCPUs (AMD EPYC).", "Our DFT code, PBEsol+U search for the lowest filling of the orbitals, 2 runs (18 atoms, 12 k-points, spin-polarised, light settings): 7 to 23 s each on 4 vCPUs (AMD EPYC).", "Our DFT code, PBEsol+U relaxation (18 atoms, 75 k-points, spin-polarised, 8 steps): 33 s on 16 vCPUs (AMD EPYC).", "Our DFT code, PBEsol+U single point with band energies, 2 runs (18 atoms, 144 k-points, spin-polarised): 19 s (bands at 31 k-points) and 54 s (bands at 151 k-points) on 16 vCPUs (AMD EPYC).", "Our DFT code, PBEsol+U DFPT permittivity and Born charges with their ground state (18 atoms, 144 k-points, further k-points of its own for the field's response, spin-polarised): 2.0 min on 16 vCPUs (AMD EPYC).", "phonopy, phonon spectrum and thermal properties from given force constants (9 atoms): 2 s on 4 vCPUs (Intel Xeon).", "phonopy, phonon density of states from given force constants (9 atoms): 2 s on 4 vCPUs (Intel Xeon).", "Together these used 35 vCPU-hours."]}}